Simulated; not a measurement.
{"material": "amorphous SiO₂/largely crystalline HfO₂ with an oxide layer of 75% Zr and 25% Ti", "family": "dipole layers between amorphous silica and largely crystalline hafnia", "design": {"dopant": "Zr", "codopant": "Ti", "share": 25}, "added_cations_1e14_per_cm2": {"Ti": 1.81, "Zr": 5.44}, "method": "Learned potentials made this structure. NEP89 quenched the two films, and PET-MAD relaxed them, and then, with every mass set to 25 u, melted the middle of the stack at 5000 K, held it at 3200 K for 4.5 ps, cooled it to 1400 K in 9 ps and then to 100 K, and relaxed it. r²SCAN at 500 eV (PAW, Γ point, dipole correction) then relaxed it for up to 12 steps, towards 0.12 eV/Å. Atoms tagged 0 stayed where the potentials put them, and those tagged 2 moved as one body. The undoped stacks' and crystalline oxides' values were calculated beforehand in the DFT code, with the same PAW files. A threshold shift is the vacuum step of a blank, which is the same stack with a layer of HfO₂, less this stack's.", "check_against_measurements": "This method missed its check: for six elements, differences between mean shifts were 0.32 V off, where 0.25 was allowed and predicting no change gives 0.44. That supports a large change's direction, and not its size. The other quantities are unchecked. Measured with Ti alone, in other stacks: about +0.25 V for 1 nm of its oxide (Maeng et al., Applied Physics Letters 96, 082905, 2010). No measured shift was compared for Zr.", "limits": "There is no silicon channel, gate metal or fixed charge, and the layer was put at the interface by hand. The potentials have no explicit long-range electrostatics. PET-MAD's energies favour large dipoles more than r²SCAN's do, so it probably exaggerates differences between layers. The slab's free faces can set its gap. The melt's height is fixed by an assumed volume for each oxide, which the added thickness mostly repeats.", "note": "This is one small glass. Its step scatters from glass to glass by 0.6 to 1.2 V, depending on the layer, so only the mean of many is a prediction. A state's shares are as the DFT code divides it among the atoms, and another division would give other shares.", "zero_of_the_shifts": "The blank only adds HfO₂ to HfO₂, which should shift nothing, yet its vacuum step lies 0.26 ± 0.05 V from that of the stack with no layer, for an unknown cause. So the zero of these shifts is unsure by about that much, and those from the blank were mostly more negative than the measured ones. This layer's mean shift is negative from the blank and positive from the stack with no layer, so the calculation doesn't show which way it moves a threshold.", "threshold_shift_of_all_cells_V": {"mean": -0.047, "standard_error": 0.061, "cells": 127, "mean_from_the_stack_with_no_layer": 0.218}, "r2SCAN": {"vacuum_step_hafnia_less_silica_eV": -2.537, "slab_gap_eV": 3.391, "highest_filled_state_shares": {"O": 0.95, "Si": 0.03, "Hf": 0.0, "Zr": 0.01, "Ti": 0.0}, "lowest_empty_state_shares": {"O": 0.21, "Si": 0.0, "Hf": 0.03, "Zr": 0.07, "Ti": 0.68}, "threshold_shift_V": 0.151, "largest_force_left_eV_per_angstrom": 0.076, "dopants": {"Ti": {"effective_coordination_number": 4.83, "oxygen_bond_angstrom": 1.925, "share_of_its_oxygens_on_Si": 0.25, "share_of_its_oxygens_on_Hf": 0.5}, "Zr": {"effective_coordination_number": 5.18, "oxygen_bond_angstrom": 2.077, "share_of_its_oxygens_on_Si": 0.38, "share_of_its_oxygens_on_Hf": 0.46}}, "Si_O_Si_bridges": 42, "oxygens_on_one_Si": 12, "O_O_bonds": 0}, "structure_from_the_learned_potentials": {"cell_angstrom": [10.5, 10.5, 29.0], "elements": "O Si Si Si O O O Si O O O Si Si O Si O Si Si Si O Si O O Si O O O Si Si O O O O O Si O O Si O O Si O O O O Si O O Si O O O O Si O Si O O O Si Si O O Si O O O O O O O O Hf O O Hf O O O O Hf O O Hf Hf O Hf O O O Hf O Hf O O O O O Hf O Hf O O O Hf O O Hf O O Hf Hf O O Hf O O O O Hf Hf O O O O Hf O Hf O O Hf O O O Hf O O O Hf O Hf O O Hf O O O O O O Zr O O O O O O Zr O Zr Ti O O Ti O Zr Zr Zr", "tags": "111000111110010001101110010110011100010110000011001010110000011100100001212122111212211222111112212121112212111121222211221111222212112222221121111111111111111111111111", "positions_angstrom": [[4.562, 6.897, 12.019], [2.997, 7.041, 11.568], [6.357, 7.42, 9.107], [1.159, 3.825, 5.892], [6.919, 7.622, 5.908], [6.469, 1.469, 6.13], [0.204, 4.161, 9.798], [9.063, 3.099, 11.951], [2.314, 1.879, 11.014], [2.208, 0.064, 13.072], [3.944, 10.218, 11.145], [8.874, 3.632, 6.218], [10.361, 4.846, 8.393], [8.174, 2.032, 12.894], [3.841, 4.795, 5.696], [1.033, 4.197, 7.479], [7.846, 0.888, 6.807], [8.224, 1.167, 9.913], [4.055, 9.164, 9.922], [4.77, 3.497, 5.297], [5.962, 6.117, 11.811], [9.745, 0.654, 10.039], [4.422, 0.953, 15.363], [8.081, 8.376, 6.792], [1.217, 0.791, 8.129], [5.579, 4.561, 11.988], [1.856, 8.238, 7.31], [6.795, 1.22, 12.481], [0.497, 10.442, 9.33], [8.982, 2.022, 6.511], [10.392, 9.069, 8.762], [3.092, 7.86, 10.158], [5.56, 8.638, 9.792], [7.006, 6.568, 13.0], [2.26, 1.358, 7.026], [3.602, 4.779, 7.295], [3.718, 9.927, 8.52], [2.479, 0.381, 11.483], [2.317, 4.683, 5.104], [8.471, 2.718, 10.447], [4.727, 3.5, 12.864], [7.567, 8.204, 8.351], [1.594, 2.268, 5.878], [10.159, 4.002, 5.266], [4.715, 6.122, 5.375], [6.066, 3.047, 6.18], [2.116, 5.709, 11.495], [7.153, 0.567, 11.014], [0.318, 7.854, 7.786], [0.245, 6.421, 8.559], [1.466, 10.032, 10.544], [8.157, 9.908, 6.251], [5.41, 2.08, 12.428], [4.162, 3.597, 8.238], [0.202, 3.254, 12.26], [2.6, 9.138, 13.769], [7.372, 3.883, 5.656], [3.384, 2.216, 7.839], [7.768, 0.681, 8.392], [3.17, 9.232, 7.143], [5.41, 7.195, 6.384], [3.719, 3.974, 9.725], [6.64, 6.392, 10.338], [5.257, 10.223, 14.739], [5.585, 6.609, 7.9], [2.811, 0.039, 6.25], [6.467, 0.112, 13.68], [9.612, 7.793, 6.665], [8.996, 4.578, 7.54], [4.389, 8.449, 6.452], [5.712, 3.369, 7.752], [4.188, 9.156, 14.164], [4.21, 0.082, 23.467], [9.754, 6.884, 19.227], [5.683, 0.083, 22.082], [3.22, 0.181, 19.748], [2.918, 8.84, 23.84], [8.203, 7.081, 21.888], [7.061, 0.198, 18.213], [7.318, 8.942, 20.25], [0.43, 1.949, 18.67], [8.206, 3.582, 21.889], [9.474, 1.92, 20.103], [4.21, 3.582, 23.47], [6.795, 5.335, 22.374], [3.805, 8.222, 17.467], [8.097, 8.815, 16.052], [5.678, 7.084, 22.08], [0.111, 1.832, 23.89], [0.111, 8.834, 23.893], [9.233, 3.735, 16.478], [1.694, 8.771, 15.064], [8.249, 3.537, 19.767], [6.98, 1.904, 20.182], [1.554, 5.138, 20.268], [2.957, 0.083, 21.882], [5.358, 8.831, 23.896], [1.899, 9.001, 19.805], [9.462, 3.582, 23.471], [7.563, 7.991, 17.695], [1.544, 5.337, 22.368], [1.81, 1.755, 20.281], [4.335, 2.081, 19.838], [10.378, 5.924, 13.803], [1.548, 1.834, 22.367], [0.426, 7.086, 22.078], [9.988, 9.079, 16.466], [6.798, 1.832, 22.376], [7.27, 3.366, 17.829], [10.045, 10.251, 18.944], [5.597, 9.001, 18.123], [7.819, 7.106, 19.618], [5.682, 3.584, 22.083], [7.324, 5.261, 20.216], [1.547, 8.835, 22.366], [0.432, 0.084, 22.077], [0.109, 5.334, 23.893], [5.356, 5.334, 23.896], [4.671, 3.085, 17.266], [5.803, 1.844, 18.471], [9.46, 7.083, 23.47], [8.208, 0.076, 21.89], [4.403, 5.186, 20.298], [6.113, 9.452, 15.945], [4.496, 0.342, 18.043], [8.334, 0.203, 19.805], [2.955, 3.585, 21.886], [9.465, 0.08, 23.469], [8.169, 5.335, 23.844], [8.171, 1.835, 23.845], [0.643, 5.698, 18.504], [2.915, 5.339, 23.839], [4.524, 9.106, 19.945], [9.892, 3.997, 18.676], [6.796, 8.833, 22.373], [2.951, 7.092, 21.884], [0.43, 3.585, 22.078], [2.919, 1.836, 23.839], [4.207, 7.085, 23.468], [5.359, 1.832, 23.896], [3.896, 7.006, 19.799], [8.48, 4.546, 12.418], [8.169, 8.832, 23.846], [3.114, 3.776, 19.801], [4.889, 6.032, 16.24], [9.801, 1.916, 17.069], [10.212, 5.505, 16.656], [10.126, 3.479, 14.811], [1.986, 3.215, 18.106], [7.72, 4.713, 15.344], [0.362, 7.169, 15.361], [2.116, 5.943, 15.262], [8.696, 7.387, 14.926], [3.106, 3.675, 12.773], [1.927, 0.544, 17.83], [2.303, 7.961, 12.711], [5.728, 7.114, 19.032], [3.091, 1.939, 16.524], [5.13, 3.716, 14.447], [1.233, 4.189, 13.926], [8.416, 5.688, 13.782], [2.168, 2.941, 15.253], [1.279, 7.342, 17.34], [3.218, 6.651, 16.65], [2.935, 5.789, 18.282], [1.972, 3.809, 10.744], [5.834, 4.367, 16.087], [0.943, 9.245, 17.955]]}, "structure_after_r2SCAN": {"cell_angstrom": [10.5, 10.5, 29.0], "elements": "O Si Si Si O O O Si O O O Si Si O Si O Si Si Si O Si O O Si O O O Si Si O O O O O Si O O Si O O Si O O O O Si O O Si O O O O Si O Si O O O Si Si O O Si O O O O O O O O Hf O O Hf O O O O Hf O O Hf Hf O Hf O O O Hf O Hf O O O O O Hf O Hf O O O Hf O O Hf O O Hf Hf O O Hf O O O O Hf Hf O O O O Hf O Hf O O Hf O O O Hf O O O Hf O Hf O O Hf O O O O O O Zr O O O O O O Zr O Zr Ti O O Ti O Zr Zr Zr", "tags": "111000111110010001101110010110011100010110000011001010110000011100100001212122111212211222111112212121112212111121222211221111222212112222221121111111111111111111111111", "positions_angstrom": [[4.58, 6.776, 11.993], [3.031, 7.043, 11.598], [6.364, 7.419, 9.087], [1.159, 3.825, 5.892], [6.919, 7.622, 5.908], [6.469, 1.469, 6.13], [0.217, 4.188, 9.805], [9.179, 3.317, 11.752], [2.296, 1.871, 10.864], [2.232, 0.168, 13.021], [3.939, 10.229, 11.106], [8.874, 3.632, 6.218], [10.361, 4.846, 8.393], [8.282, 2.331, 12.793], [3.841, 4.795, 5.696], [1.033, 4.197, 7.479], [7.846, 0.888, 6.807], [8.278, 1.221, 9.868], [4.058, 9.146, 9.906], [4.77, 3.497, 5.297], [6.044, 6.112, 11.752], [9.782, 0.686, 10.032], [4.456, 1.269, 15.118], [8.081, 8.376, 6.792], [1.217, 0.791, 8.129], [5.758, 4.53, 11.908], [1.856, 8.238, 7.31], [6.967, 1.417, 12.46], [0.503, 10.437, 9.317], [8.982, 2.022, 6.511], [10.392, 9.069, 8.762], [3.101, 7.83, 10.171], [5.56, 8.621, 9.803], [7.058, 6.655, 12.899], [2.26, 1.358, 7.026], [3.602, 4.779, 7.295], [3.718, 9.927, 8.52], [2.479, 0.402, 11.41], [2.317, 4.683, 5.104], [8.528, 2.794, 10.308], [4.794, 3.571, 12.775], [7.567, 8.204, 8.351], [1.594, 2.268, 5.878], [10.159, 4.002, 5.266], [4.715, 6.122, 5.375], [6.066, 3.047, 6.18], [2.055, 5.747, 11.678], [7.258, 0.667, 11.041], [0.318, 7.854, 7.786], [0.245, 6.421, 8.559], [1.458, 10.0, 10.541], [8.157, 9.908, 6.251], [5.494, 2.117, 12.479], [4.162, 3.597, 8.238], [0.297, 3.383, 12.174], [2.847, 9.309, 13.676], [7.372, 3.883, 5.656], [3.384, 2.216, 7.839], [7.768, 0.681, 8.392], [3.17, 9.232, 7.143], [5.41, 7.195, 6.384], [3.766, 4.019, 9.726], [6.686, 6.386, 10.282], [5.369, 10.55, 14.605], [5.585, 6.609, 7.9], [2.811, 0.039, 6.25], [6.786, 0.365, 13.762], [9.612, 7.793, 6.665], [8.996, 4.578, 7.54], [4.389, 8.449, 6.452], [5.712, 3.369, 7.752], [4.454, 9.461, 13.849], [4.27, 0.619, 23.126], [9.851, 7.318, 18.994], [5.743, 0.62, 21.741], [3.279, 0.673, 19.436], [2.978, 9.377, 23.498], [8.263, 7.618, 21.547], [7.137, 0.781, 17.896], [7.348, 9.487, 19.891], [0.487, 2.446, 18.293], [8.266, 4.119, 21.548], [9.533, 2.426, 19.732], [4.27, 4.12, 23.129], [6.854, 5.872, 22.032], [3.873, 8.647, 17.398], [8.171, 9.288, 15.662], [5.738, 7.621, 21.739], [0.171, 2.369, 23.549], [0.171, 9.371, 23.551], [9.191, 4.242, 16.22], [2.179, 8.913, 15.115], [8.303, 4.062, 19.448], [7.047, 2.428, 19.881], [1.617, 5.63, 19.946], [3.017, 0.621, 21.54], [5.418, 9.368, 23.554], [1.915, 9.582, 19.449], [9.522, 4.119, 23.129], [7.787, 8.598, 17.43], [1.604, 5.874, 22.027], [1.844, 2.258, 19.926], [4.382, 2.59, 19.575], [10.439, 6.489, 13.428], [1.608, 2.372, 22.026], [0.486, 7.623, 21.736], [10.122, 9.54, 15.949], [6.858, 2.37, 22.034], [7.301, 3.888, 17.567], [10.09, 10.771, 18.504], [5.761, 9.531, 17.932], [7.933, 7.629, 19.308], [5.742, 4.121, 21.742], [7.401, 5.788, 19.886], [1.607, 9.372, 22.024], [0.491, 0.621, 21.735], [0.169, 5.871, 23.552], [5.416, 5.871, 23.555], [4.67, 3.611, 17.041], [5.834, 2.37, 18.205], [9.52, 7.62, 23.128], [8.268, 0.614, 21.548], [4.471, 5.698, 19.89], [6.096, 9.762, 15.849], [4.581, 0.83, 17.796], [8.417, 0.727, 19.453], [3.015, 4.122, 21.545], [9.525, 0.618, 23.128], [8.229, 5.872, 23.502], [8.231, 2.372, 23.503], [0.716, 6.158, 18.192], [2.975, 5.876, 23.498], [4.583, 9.602, 19.722], [9.941, 4.474, 18.335], [6.856, 9.37, 22.032], [3.011, 7.63, 21.542], [0.49, 4.122, 21.736], [2.979, 2.373, 23.497], [4.267, 7.622, 23.127], [5.419, 2.37, 23.554], [3.978, 7.541, 19.377], [8.647, 4.822, 12.062], [8.229, 9.37, 23.505], [3.183, 4.298, 19.436], [4.79, 6.585, 15.804], [9.878, 2.449, 16.658], [10.144, 6.042, 16.386], [9.939, 4.293, 14.423], [2.022, 3.73, 17.757], [7.64, 5.088, 15.125], [0.324, 7.563, 15.11], [2.026, 6.238, 15.055], [8.682, 7.729, 14.723], [3.197, 3.714, 12.572], [2.0, 1.064, 17.428], [2.465, 8.07, 12.726], [5.867, 7.613, 18.697], [3.144, 2.435, 16.179], [5.034, 3.941, 14.366], [1.287, 4.684, 13.645], [8.618, 5.858, 13.534], [2.03, 3.321, 14.966], [1.255, 7.819, 17.1], [3.171, 7.263, 16.293], [2.946, 6.286, 17.917], [2.026, 3.802, 10.693], [5.779, 4.918, 15.837], [1.016, 9.757, 17.558]]}, "run_times": ["melt and quench of 2 cells with the learned potential PET-MAD, 64 runs (168 atoms): 2,771 to 4,837 s each on 4 vCPUs (AMD EPYC, Intel Xeon).", "r²SCAN relaxation, 128 runs (168 atoms): 106 to 725 s each on 16 vCPUs (AMD EPYC, Intel Xeon).", "HSE06 single point, 4 runs (168 atoms): 511 to 561 s each on 16 vCPUs (AMD EPYC)."]}